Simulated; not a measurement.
{"formula": "AgHg2GaS4", "space_group": "I-42m", "property": "point defect", "of": {"defect": "Mg on Ga's site"}, "method": {"name": "HSE06 supercell at one k-point, with the atoms held where r²SCAN left them after a search in PBEsol, and corrected for its size", "program": "VASP 6.6.1, with our DFT code for the band gap and the permittivities, and pydefect 0.10.1 for the correction", "known_error": "Only two deep acceptors' levels were checked, which were 0.06 and 0.13 eV deeper than measured; it binds localised holes less deeply than our study in r²SCAN, by up to 2 eV in the widest gaps."}, "notes": ["VASP then ran HSE06 on three of the defect's structures and on the perfect cell, with the atoms held. Those are the states that were stable in r²SCAN or might become so, and the hybrid hasn't tested any other charge. The valence-band top is the perfect cell's highest level, moved by r²SCAN's step from its k-point to the true top, and the gap of 1.2 eV is HSE06's by our DFT code. These values leave out spin–orbit coupling, which hardly changes the ground state's gap.", "This Mg has no valence electron left to give once the defect's charge is −1, so at +1 the further holes are on the host's atoms. Only the nearest neighbours are listed, so longer bonds may be left out.", "The remaining notes are on the crystal's structure and ground state.", "r²SCAN puts Cu's and Ag's filled d levels too high, so such a compound's gap is typically 0.6 to 1.1 eV too narrow, and can close."], "caution": "Some of these results are doubtful; see the notes after them.", "structure": {"cell": {"a": 5.841, "c": 11.124}, "sites": [["Ag", "2a", 0, 0, 0], ["Hg", "4d", 0, 0.5, 0.25], ["Ga", "2b", 0, 0, 0.5], ["S", "8i", 0.2304, 0.2304, 0.3856]], "relaxed_in": "r²SCAN", "starting_structure": "a calculated one, made by putting other elements into a structure from the Materials Project or the Crystallography Open Database and relaxing it with the learned potential PET-OMat"}, "values": {"host_band_gap_eV": 1.19, "stable_charges": [1, -1], "transition_levels": [{"charges": "+1/-1", "above_valence_band_eV": 0.22, "below_conduction_band_eV": 0.96}]}, "ground_state": {"method": "r²SCAN", "program": "our DFT code", "energy_above_hull_meV_per_atom": 18, "magnetic_order": "none"}, "notes_on_the_results": {"notes": ["Charges from +1 to −1 were calculated, in a supercell of 48 atoms whose images lie 10.8 Å apart. There, at one mean-value k-point, away from Γ, VASP relaxed ten defect structures with PBEsol, and then, with r²SCAN, the best at each charge that the defect held. A relaxation stops, often at its first step in the second functional, once it is predicted to gain under 4 meV more in the first or 8 meV in the second, and that gain is counted. One that runs out of steps may have up to 50 meV left. The size correction (after Kumagai and Oba) uses a static permittivity of 13.5 to 19.1 by axis, from our DFT code's perturbation theory with r²SCAN. That functional gives this crystal a direct gap of only 0.53 eV, so the permittivity is a rough one, from a coarse k-mesh that avoids the points of high symmetry.", "As the Fermi level rises through the gap, the defect's charge goes from +1 to −1. (+1/−1) lies 0.22 eV above the valence-band top and 0.96 eV below the conduction-band bottom. It takes more than one electron at once (negative U), and there the charge 0 lies 0.12 eV higher.", "Counting from the valence-band top, the study from r²SCAN's energies, in the same gap, has (+1/0) unsettled at 0.01 eV; (0/−1) at 0.21 eV. That study's energy at a charge of 0 isn't plain r²SCAN's, whose self-interaction tends to spread a carrier. The trapped hole's energy is taken from its orbital, as calculated in the same structure without that carrier.", "At a charge of −1, it has 4 S at 2.40 Å, where Ga had 4 S at 2.29 Å. At a charge of +1, it has 4 S at 2.34 to 2.46 Å, where Ga had 4 S at 2.29 Å, and lies 0.5 Å off the site, and 2 S atoms have moved 0.8 to 0.9 Å off their sites, and two S have formed a bond of 2.12 Å."]}, "run_times": {"this_property": ["Our DFT code, HSE06 single point with band energies (8 atoms, 75 k-points, bands at 1 k-point): 32 s on 16 vCPUs (AMD EPYC).", "Our DFT code, r²SCAN single point with band energies (8 atoms, 5×5×5 k-mesh, bands at 4 k-points): 8 s on 4 vCPUs (AMD EPYC).", "Our DFT code, r²SCAN DFPT permittivity and Born charges with their ground state (8 atoms, 75 k-points): 8.0 min on 4 vCPUs (AMD EPYC).", "Our DFT code, r²SCAN DFPT Γ-point phonons with their ground state (8 atoms, 75 k-points): 7.8 min on 16 vCPUs (AMD EPYC).", "pydefect, finite-size charge corrections, 14 runs: 2 s each on 4 vCPUs, summing to 28 s.", "Its runs, timed or not, include those on the perfect crystal, and the semilocal search for the defect's structures."]}}